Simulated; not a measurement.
{"formula": "C11H19Cl2FeN2PS", "space_group": "P-1", "property": "magnetic ground state among collinear orders", "method": {"name": "r²SCAN+rVV10", "program": "dft", "known_error": "On insulators without a U in our tests, it told rightly whether a magnet has a net moment or is an antiferromagnet in 124 of 135, missed measured ordered moments by 0.4 μB on average, and gave an order to 9 of 22 that really have none. Its competing phases and elements may have used any of our builds. Put on one zero, their energies agreed within 0.13 meV per atom in nine of ten, but about one magnetic run in fifty ended in another state."}, "notes": ["The moments are spins alone, and a site's is that within a sphere whose radius is about 0.4 of its atom's shortest bond.", "A label such as Cl1 counts that element's sites, in the structure's order.", "Without a U, the gap in r²SCAN+rVV10 of a compound with moments on an open d shell can be several times too narrow."], "caution": "Some of these results are doubtful; see the notes after them.", "values": {"magnetic_order": "ferromagnetic", "kind_of_order_is_decided_in_this_method": false, "net_moment_μB_per_formula_unit": 4.0, "magnetisation_T": 0.12, "site_moments_μB": {"Fe": 3.27, "S": 0.03, "Cl1": 0.07, "Cl2": 0.08}, "list_of_orders": [{"order": "spins opposed in none of the Fe–Fe pairs at 5.66 Å, all at 6.04 Å, none at 8.14 Å and none at 8.36 Å", "energy_meV_per_magnetic_atom": -0.1}, {"order": "spins opposed in none of the Fe–Fe pairs at 5.66 Å, all at 6.04 Å, all at 8.14 Å and none at 8.36 Å", "energy_meV_per_magnetic_atom": -0.1}, {"order": "spins opposed in none of the Fe–Fe pairs at 5.66 Å, all at 6.04 Å, none at 8.14 Å and all at 8.36 Å", "energy_meV_per_magnetic_atom": -0.1}, {"order": "spins opposed in none of the Fe–Fe pairs at 5.66 Å, none at 6.04 Å, all at 8.14 Å and all at 8.36 Å", "energy_meV_per_magnetic_atom": -0.1}, {"order": "parallel spins", "energy_meV_per_magnetic_atom": 0}, {"order": "spins opposed in all of the Fe–Fe pairs at 5.66 Å, all at 6.04 Å, none at 8.14 Å and all at 8.36 Å", "energy_meV_per_magnetic_atom": 0.1}]}, "structure": {"cell": {"a": 8.198, "b": 10.02, "c": 10.067, "alpha": 85.21, "beta": 69.88, "gamma": 82.39}, "sites": [["N", "2i", 0.0865, 0.2989, 0.2873], ["N", "2i", 0.2828, 0.4201, 0.3398], ["H", "2i", 0.038, 0.6917, 0.7166], ["H", "2i", 0.0284, 0.8726, 0.8665], ["H", "2i", 0.0366, 0.2555, 0.6356], ["H", "2i", 0.0205, 0.9624, 0.3894], ["H", "2i", 0.0485, 0.8779, 0.099], ["H", "2i", 0.1086, 0.4701, 0.6925], ["H", "2i", 0.0644, 0.2814, 0.9684], ["H", "2i", 0.1271, 0.8903, 0.6021], ["H", "2i", 0.1316, 0.4226, 0.0214], ["H", "2i", 0.158, 0.0359, 0.6723], ["H", "2i", 0.2198, 0.968, 0.9876], ["H", "2i", 0.2393, 0.3627, 0.8498], ["H", "2i", 0.2552, 0.7489, 0.4008], ["H", "2i", 0.2367, 0.883, 0.1444], ["H", "2i", 0.3643, 0.1537, 0.9436], ["H", "2i", 0.4228, 0.4113, 0.0567], ["H", "2i", 0.4465, 0.5357, 0.3854], ["H", "2i", 0.4336, 0.7393, 0.9674], ["H", "2i", 0.4718, 0.6492, 0.1148], ["Fe", "2i", 0.4577, 0.2549, 0.3644], ["C", "2i", 0.0137, 0.5355, 0.3246], ["C", "2i", 0.0586, 0.9765, 0.6658], ["C", "2i", 0.0555, 0.6549, 0.3561], ["C", "2i", 0.0548, 0.0652, 0.185], ["C", "2i", 0.1314, 0.419, 0.3162], ["C", "2i", 0.1466, 0.9422, 0.0978], ["C", "2i", 0.1778, 0.3316, 0.9604], ["C", "2i", 0.2141, 0.6576, 0.378], ["C", "2i", 0.3147, 0.2423, 0.0091], ["C", "2i", 0.3219, 0.5386, 0.3692], ["C", "2i", 0.4676, 0.3202, 0.9962], ["P", "2i", 0.2159, 0.1727, 0.1888], ["S", "2i", 0.3894, 0.0731, 0.2705], ["Cl", "2i", 0.2858, 0.6663, 0.766], ["Cl", "2i", 0.3976, 0.2266, 0.5981]], "relaxed_in": "r²SCAN+rVV10", "starting_structure": "a measured one from the Crystallography Open Database"}, "ground_state": {"method": "r²SCAN+rVV10", "program": "dft", "energy_above_hull_meV_per_atom": 127}, "notes_on_the_results": {"notes": ["By their coarse meshes of k-points, the list's energies can be several meV off.", "The lowest orders that were compared lie within 1 meV per magnetic atom of each other, so in this method the crystal would order only below about 10 K, if at all, unless other pairs of spins couple more strongly.", "The magnetic order is undecided, since the lowest states are too close to rank with confidence. One of them has opposed spins and no net moment, and the values are for another.", "This is the lowest state found from 17 collinear starts. The list's distances and energies, per Fe, are from rougher runs with fewer k-points, on the structure relaxed from parallel spins. The differences below zero are too small for those runs to tell, and the lowest had no final run. The list leaves out further states, from −0.1 up."]}}